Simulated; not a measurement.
{"formula": "Ca2CrPt4Ge3", "space_group": "P-4m2", "property": "magnetic moments under pressure", "method": {"name": "r²SCAN, from cells of slightly less and more volume with the shape and atoms relaxed, at 0 K", "program": "dft", "known_error": "In our tests of r²SCAN on three strongly magnetic metals, the net moment's fall with pressure was within 12% of the measured one in two of them, but three times too small in YFe₂, and in 29 crystals whose d ln m/d ln V was 1 or more, another meta-GGA found no magnetic order in half, and typically differed by a factor of two in the rest."}, "notes": ["The values leave out spin–orbit coupling.", "The remaining notes are on the crystal's structure and ground state.", "r²SCAN puts the magnetic metals Cr, Fe and Co too low in energy beside many of their compounds, so one that has been made can seem unstable, most of all where that element is among its competing phases.", "r²SCAN can give a metal moments that are too large, or that the real one lacks, and can choose the wrong order."], "caution": "Some of these results are doubtful; see the notes after them.", "values": {"log_moment_slope_with_log_volume": 0.66, "hydrostatic_bulk_modulus_GPa": 114}, "structure": {"cell": {"a": 4.163, "c": 10.701}, "sites": [["Ca", "2g", 0, 0.5, 0.252], ["Cr", "1a", 0, 0, 0], ["Pt", "1c", 0.5, 0.5, 0.5], ["Pt", "1d", 0, 0, 0.5], ["Pt", "2g", 0, 0.5, 0.8616], ["Ge", "1b", 0.5, 0.5, 0], ["Ge", "2g", 0, 0.5, 0.6355]], "relaxed_in": "r²SCAN", "starting_structure": "a calculated one from the Alexandria database"}, "ground_state": {"method": "r²SCAN", "program": "dft", "energy_above_hull_meV_per_atom": 29, "magnetic_order": "antiferromagnetic"}, "notes_on_the_results": {"notes": ["With 2% less and more volume (steps of 0.02 in ln V), and the shape and atoms relaxed, in the same magnetic order, the pressure changes by +2.40 and −2.17 GPa, which is a bulk modulus of 114 GPa. Each 1% of volume changes a by 0.48% and c by 0.04%.", "The integral of the spin density's size, which is 0.45 μB per atom, changes by −1.35% when squeezed and by +1.29% when stretched, so d ln m/d ln V is 0.66.", "Its elastic constants didn't settle whether the structure is mechanically stable, and these results are for it with its symmetry kept."]}, "run_times": {"this_property": ["r²SCAN relaxation in a fixed cell, 5 runs (20 atoms, 243 k-points, spin-polarised): from 42 s (1 step) to 2.7 min (4 steps) on 16 vCPUs (Intel Xeon), summing to 7.1 min."]}}